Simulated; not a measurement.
{"material": "amorphous SiO₂/largely crystalline HfO₂ with an oxide layer of 75% Nb and 25% Be", "family": "dipole layers between amorphous silica and largely crystalline hafnia", "design": {"dopant": "Nb", "codopant": "Be", "share": 25}, "added_cations_1e14_per_cm2": {"Be": 1.81, "Nb": 5.44}, "method": "Learned potentials made this structure. NEP89 quenched the two films, and PET-MAD relaxed them, and then, with every mass set to 25 u, melted the middle of the stack at 5000 K, held it at 3200 K for 4.5 ps, cooled it to 1400 K in 9 ps and then to 100 K, and relaxed it. r²SCAN at 500 eV (PAW, Γ point, dipole correction) then relaxed it for up to 12 steps, towards 0.12 eV/Å. Atoms tagged 0 stayed where the potentials put them, and those tagged 2 moved as one body. The undoped stacks' and crystalline oxides' values were calculated beforehand in the DFT code, with the same PAW files. A threshold shift is the vacuum step of a blank, which is the same stack with a layer of HfO₂, less this stack's.", "check_against_measurements": "This method missed its check: for six elements, differences between mean shifts were 0.32 V off, where 0.25 was allowed and predicting no change gives 0.44. That supports a large change's direction, and not its size. The other quantities are unchecked. No measured shift was compared for Be. No measured shift was compared for Nb.", "limits": "There is no silicon channel, gate metal or fixed charge, and the layer was put at the interface by hand. The potentials have no explicit long-range electrostatics. PET-MAD's energies favour large dipoles more than r²SCAN's do, so it probably exaggerates differences between layers. The slab's free faces can set its gap. The melt's height is fixed by an assumed volume for each oxide, which the added thickness mostly repeats.", "note": "This is one small glass. Its step scatters from glass to glass by 0.6 to 1.2 V, depending on the layer, so only the mean of many is a prediction. A state's shares are as the DFT code divides it among the atoms, and another division would give other shares.", "zero_of_the_shifts": "The blank only adds HfO₂ to HfO₂, which should shift nothing, yet its vacuum step lies 0.26 ± 0.05 V from that of the stack with no layer, for an unknown cause. So the zero of these shifts is unsure by about that much, and those from the blank were mostly more negative than the measured ones. This layer's mean shift is negative from the blank and positive from the stack with no layer, so the calculation doesn't show which way it moves a threshold.", "threshold_shift_of_all_cells_V": {"mean": -0.161, "standard_error": 0.064, "cells": 128, "mean_from_the_stack_with_no_layer": 0.104}, "r2SCAN": {"vacuum_step_hafnia_less_silica_eV": -1.563, "slab_gap_eV": 3.497, "highest_filled_state_shares": {"Si": 0.03, "O": 0.96, "Hf": 0.0, "Nb": 0.01, "Be": 0.0}, "lowest_empty_state_shares": {"Si": 0.01, "O": 0.3, "Hf": 0.01, "Nb": 0.67, "Be": 0.0}, "threshold_shift_V": -0.578, "largest_force_left_eV_per_angstrom": 0.111, "dopants": {"Be": {"effective_coordination_number": 2.99, "oxygen_bond_angstrom": 1.549, "share_of_its_oxygens_on_Si": 0.0, "share_of_its_oxygens_on_Hf": 0.83}, "Nb": {"effective_coordination_number": 4.72, "oxygen_bond_angstrom": 1.924, "share_of_its_oxygens_on_Si": 0.33, "share_of_its_oxygens_on_Hf": 0.33}}, "Si_O_Si_bridges": 44, "oxygens_on_one_Si": 8, "O_O_bonds": 0}, "structure_from_the_learned_potentials": {"cell_angstrom": [10.5, 10.5, 29.0], "elements": "Si Si O O O Si O Si Si O O Si O O Si O O O O O O Si O O Si Si Si Si O O O Si O O O O Si O Si O O O O O Si O O O Si O O Si O Si O O Si O O O Si O Si O O O O O Si O Si O Hf O Hf O O O O O O O O O Hf Hf Hf Hf O O O O O O O Hf Hf Hf O O O O O Hf Hf O O O O Hf O Hf O O O Hf O Hf Hf O Hf O O Hf O O O O Hf Hf Hf O Hf O O O O O Hf O Hf O O O O Nb Nb O O O Nb Nb Be O O O O O Nb O O O Nb O O Be O O O", "tags": "1101001110111000010010110100001001100010000000110111110001011111001110111111111111212121212221121122212222212222121221221212122121211121211112221111111111111111111111111", "positions_angstrom": [[9.929, 5.391, 12.259], [5.767, 7.559, 9.366], [6.332, 1.3, 5.057], [2.158, 2.186, 10.483], [5.314, 8.679, 8.265], [4.929, 1.329, 5.911], [3.114, 8.053, 16.109], [8.411, 3.938, 10.418], [10.438, 0.459, 12.574], [9.841, 3.925, 6.784], [6.996, 3.645, 11.1], [7.508, 0.674, 12.459], [1.905, 3.718, 15.213], [1.359, 10.039, 5.304], [8.41, 9.022, 7.251], [3.289, 8.158, 5.484], [5.456, 6.79, 6.28], [8.816, 5.37, 11.096], [3.045, 9.826, 7.497], [9.927, 9.384, 6.822], [4.565, 6.657, 9.878], [8.284, 3.799, 7.246], [0.799, 4.92, 11.624], [8.995, 1.094, 12.935], [10.483, 0.13, 5.949], [9.35, 8.183, 12.875], [7.74, 1.018, 5.831], [6.879, 6.454, 6.975], [4.402, 2.863, 5.991], [0.426, 1.409, 6.819], [0.214, 0.702, 10.964], [3.821, 6.833, 6.263], [3.861, 0.31, 5.221], [4.662, 2.59, 10.948], [9.668, 4.453, 13.565], [8.003, 7.577, 6.646], [0.567, 2.962, 7.21], [3.082, 6.84, 7.741], [0.527, 2.198, 10.276], [7.867, 2.301, 6.818], [8.279, 9.181, 8.843], [9.19, 0.723, 5.078], [6.716, 6.516, 8.594], [3.444, 5.372, 5.637], [4.472, 10.071, 8.27], [1.948, 3.514, 6.636], [6.416, 1.773, 12.743], [4.068, 0.27, 9.686], [2.856, 9.693, 5.866], [10.236, 6.861, 12.827], [9.636, 2.932, 10.824], [3.528, 5.812, 8.957], [6.438, 8.358, 10.566], [5.814, 3.051, 11.995], [8.104, 3.951, 8.838], [0.556, 2.949, 8.828], [3.469, 4.04, 6.586], [10.351, 9.426, 13.128], [7.447, 10.14, 6.613], [8.206, 7.85, 14.02], [2.717, 0.575, 13.547], [3.432, 0.568, 12.111], [2.341, 5.34, 11.762], [2.903, 4.157, 12.699], [3.98, 4.497, 8.091], [5.157, 0.792, 7.444], [2.598, 5.322, 10.154], [7.582, 0.225, 10.886], [3.565, 1.412, 10.753], [7.414, 4.981, 6.55], [7.813, 9.202, 10.39], [8.824, 8.442, 11.371], [7.606, 6.164, 19.819], [8.227, 9.86, 15.783], [7.731, 1.141, 19.788], [2.675, 0.376, 16.596], [0.547, 10.191, 18.188], [7.94, 2.241, 15.219], [5.796, 5.23, 19.976], [7.706, 10.113, 18.292], [4.021, 4.967, 18.232], [3.835, 2.348, 18.258], [2.433, 9.504, 23.934], [5.905, 7.733, 20.274], [2.43, 2.82, 22.409], [2.379, 3.792, 18.746], [5.93, 8.069, 22.414], [9.437, 9.006, 18.676], [4.181, 6.665, 21.928], [4.479, 10.272, 18.082], [9.432, 9.5, 23.939], [7.68, 9.187, 22.122], [2.43, 1.444, 23.881], [5.929, 8.198, 16.498], [2.49, 10.499, 19.708], [4.183, 0.154, 23.506], [2.456, 9.393, 17.905], [9.5, 3.754, 18.485], [2.431, 6.694, 23.884], [0.681, 9.187, 22.119], [0.684, 6.666, 21.927], [3.792, 5.781, 14.871], [0.681, 3.937, 22.116], [5.931, 2.821, 22.409], [7.682, 0.153, 23.507], [2.429, 4.252, 23.935], [7.679, 6.667, 21.928], [2.398, 7.751, 20.236], [4.18, 1.416, 21.925], [7.681, 5.404, 23.508], [0.683, 1.415, 21.923], [9.431, 2.82, 22.408], [9.482, 5.314, 19.865], [5.932, 4.248, 23.938], [7.788, 7.597, 18.451], [4.181, 5.404, 23.51], [7.682, 1.416, 21.924], [6.048, 8.922, 18.641], [0.682, 5.403, 23.506], [9.432, 6.691, 23.882], [0.696, 1.103, 19.778], [4.181, 3.938, 22.121], [9.642, 7.858, 20.288], [9.431, 8.07, 22.413], [2.447, 2.498, 20.335], [4.184, 9.19, 22.117], [9.431, 1.44, 23.877], [0.639, 7.69, 18.038], [2.432, 8.07, 22.412], [4.244, 1.05, 19.824], [0.682, 0.154, 23.505], [5.8, 0.269, 15.678], [4.084, 6.409, 19.839], [5.925, 2.564, 20.126], [5.93, 9.498, 23.943], [4.206, 7.758, 18.305], [9.432, 4.25, 23.936], [0.753, 2.581, 18.407], [5.67, 3.758, 18.436], [9.365, 2.576, 20.274], [0.762, 6.506, 19.851], [5.932, 1.438, 23.876], [7.682, 3.938, 22.119], [5.928, 6.689, 23.884], [0.581, 6.248, 15.638], [3.359, 7.716, 14.144], [4.342, 1.298, 16.411], [2.687, 9.479, 13.912], [9.664, 3.913, 16.462], [3.588, 1.572, 14.503], [0.228, 4.5, 15.144], [6.875, 8.932, 14.873], [4.47, 7.732, 16.77], [5.984, 10.467, 20.094], [6.107, 1.887, 17.549], [1.176, 1.115, 13.402], [2.697, 6.749, 12.562], [2.382, 5.202, 20.191], [7.59, 1.138, 16.465], [8.559, 1.947, 18.01], [5.349, 3.974, 13.242], [0.888, 5.189, 18.102], [3.815, 4.025, 14.421], [7.543, 4.55, 18.325], [5.099, 8.058, 13.992], [0.76, 6.437, 17.127], [6.902, 9.92, 13.278], [9.426, 10.498, 20.1], [4.635, 3.24, 16.019]]}, "structure_after_r2SCAN": {"cell_angstrom": [10.5, 10.5, 29.0], "elements": "Si Si O O O Si O Si Si O O Si O O Si O O O O O O Si O O Si Si Si Si O O O Si O O O O Si O Si O O O O O Si O O O Si O O Si O Si O O Si O O O Si O Si O O O O O Si O Si O Hf O Hf O O O O O O O O O Hf Hf Hf Hf O O O O O O O Hf Hf Hf O O O O O Hf Hf O O O O Hf O Hf O O O Hf O Hf Hf O Hf O O Hf O O O O Hf Hf Hf O Hf O O O O O Hf O Hf O O O O Nb Nb O O O Nb Nb Be O O O O O Nb O O O Nb O O Be O O O", "tags": "1101001110111000010010110100001001100010000000110111110001011111001110111111111111212121212221121122212222212222121221221212122121211121211112221111111111111111111111111", "positions_angstrom": [[9.963, 5.306, 12.272], [5.758, 7.554, 9.364], [6.332, 1.3, 5.057], [2.17, 2.16, 10.481], [5.314, 8.679, 8.265], [4.929, 1.329, 5.911], [3.231, 7.904, 16.103], [8.419, 3.883, 10.414], [10.458, 0.395, 12.551], [9.841, 3.925, 6.784], [7.016, 3.545, 11.1], [7.557, 0.601, 12.458], [1.969, 3.555, 15.106], [1.359, 10.039, 5.304], [8.41, 9.022, 7.251], [3.289, 8.158, 5.484], [5.456, 6.79, 6.28], [8.844, 5.295, 11.115], [3.045, 9.826, 7.497], [9.927, 9.384, 6.822], [4.559, 6.64, 9.874], [8.284, 3.799, 7.246], [0.836, 4.754, 11.698], [9.035, 1.066, 12.913], [10.483, 0.13, 5.949], [9.374, 8.083, 12.795], [7.74, 1.018, 5.831], [6.879, 6.454, 6.975], [4.402, 2.863, 5.991], [0.426, 1.409, 6.819], [0.246, 0.661, 10.949], [3.821, 6.833, 6.263], [3.861, 0.31, 5.221], [4.67, 2.504, 11.001], [9.642, 4.41, 13.596], [8.003, 7.577, 6.646], [0.567, 2.962, 7.21], [3.082, 6.84, 7.741], [0.54, 2.167, 10.264], [7.867, 2.301, 6.818], [8.279, 9.181, 8.843], [9.19, 0.723, 5.078], [6.716, 6.516, 8.594], [3.444, 5.372, 5.637], [4.472, 10.071, 8.27], [1.948, 3.514, 6.636], [6.432, 1.662, 12.76], [4.077, 0.242, 9.689], [2.856, 9.693, 5.866], [10.319, 6.798, 12.755], [9.635, 2.867, 10.805], [3.515, 5.806, 8.955], [6.423, 8.349, 10.57], [5.85, 2.95, 12.015], [8.104, 3.951, 8.838], [0.556, 2.949, 8.828], [3.469, 4.04, 6.586], [10.322, 9.358, 13.074], [7.447, 10.14, 6.613], [8.231, 7.67, 13.912], [2.719, 0.426, 13.54], [3.384, 0.447, 12.08], [2.374, 5.222, 11.757], [3.003, 4.05, 12.664], [3.98, 4.497, 8.091], [5.157, 0.792, 7.444], [2.569, 5.306, 10.142], [7.632, 0.182, 10.88], [3.556, 1.352, 10.767], [7.414, 4.981, 6.55], [7.817, 9.157, 10.382], [8.844, 8.339, 11.296], [7.794, 5.834, 19.802], [8.309, 9.605, 15.719], [7.903, 0.76, 19.795], [2.775, 0.21, 16.594], [0.668, 9.914, 18.148], [8.099, 1.991, 15.237], [5.987, 4.881, 20.021], [7.869, 9.791, 18.253], [4.214, 4.641, 18.265], [4.002, 2.042, 18.257], [2.611, 9.095, 23.927], [6.076, 7.379, 20.246], [2.609, 2.41, 22.402], [2.549, 3.475, 18.75], [6.108, 7.659, 22.408], [9.598, 8.667, 18.673], [4.359, 6.256, 21.922], [4.63, 9.979, 18.019], [9.61, 9.091, 23.932], [7.858, 8.778, 22.115], [2.608, 1.034, 23.874], [6.036, 7.947, 16.43], [2.645, 10.152, 19.663], [4.361, -0.255, 23.499], [2.585, 9.163, 17.807], [9.652, 3.411, 18.482], [2.609, 6.285, 23.877], [0.859, 8.778, 22.112], [0.862, 6.257, 21.921], [3.862, 5.662, 14.876], [0.859, 3.528, 22.109], [6.109, 2.411, 22.402], [7.86, -0.256, 23.5], [2.607, 3.843, 23.928], [7.858, 6.258, 21.921], [2.584, 7.374, 20.255], [4.358, 1.007, 21.918], [7.86, 4.994, 23.501], [0.862, 1.006, 21.916], [9.609, 2.41, 22.402], [9.674, 4.952, 19.848], [6.11, 3.839, 23.931], [7.944, 7.275, 18.424], [4.359, 4.994, 23.503], [7.86, 1.006, 21.917], [6.202, 8.584, 18.596], [0.86, 4.994, 23.5], [9.61, 6.281, 23.875], [0.852, 0.77, 19.764], [4.36, 3.529, 22.114], [9.782, 7.473, 20.275], [9.609, 7.66, 22.406], [2.616, 2.126, 20.32], [4.362, 8.781, 22.11], [9.609, 1.03, 23.87], [0.79, 7.395, 18.052], [2.61, 7.661, 22.405], [4.397, 0.696, 19.788], [0.86, -0.255, 23.498], [5.898, 0.039, 15.602], [4.268, 6.076, 19.826], [6.109, 2.182, 20.111], [6.109, 9.088, 23.936], [4.38, 7.419, 18.269], [9.61, 3.841, 23.929], [0.911, 2.277, 18.413], [5.858, 3.447, 18.481], [9.55, 2.189, 20.269], [0.948, 6.164, 19.841], [6.11, 1.029, 23.869], [7.86, 3.529, 22.112], [6.106, 6.28, 23.877], [0.679, 6.042, 15.642], [3.396, 7.592, 14.113], [4.46, 1.087, 16.36], [2.668, 9.332, 13.91], [9.802, 3.662, 16.476], [3.658, 1.358, 14.486], [0.281, 4.317, 15.121], [6.922, 8.74, 14.804], [4.584, 7.472, 16.732], [6.138, 10.099, 20.052], [6.218, 1.647, 17.454], [1.189, 1.003, 13.428], [2.727, 6.626, 12.563], [2.555, 4.84, 20.204], [7.721, 0.86, 16.446], [8.649, 1.651, 18.029], [5.43, 3.883, 13.272], [1.122, 4.908, 18.065], [3.874, 3.905, 14.414], [7.71, 4.254, 18.335], [5.122, 7.97, 13.907], [0.94, 6.163, 17.128], [7.031, 9.802, 13.246], [9.591, 10.122, 20.101], [4.654, 3.027, 15.992]]}, "run_times": ["melt and quench of 2 cells with the learned potential PET-MAD, 64 runs (169 atoms): 3,645 to 6,798 s each on 4 vCPUs (AMD EPYC).", "r²SCAN relaxation, 128 runs (169 atoms): 113 to 1,267 s each on 16 vCPUs (AMD EPYC, Intel Xeon).", "HSE06 single point, 4 runs (169 atoms): 490 to 841 s each on 16 vCPUs (AMD EPYC, Intel Xeon)."]}